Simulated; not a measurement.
{"formula": "Sc3ZnAl2", "space_group": "P4/mmm", "property": "orbital make-up of the electronic states", "method": {"name": "r²SCAN, with Löwdin's projections of the states", "program": "our DFT code", "known_error": "In our tests on 61 crystals, our DFT code and VASP agreed within 0.05 eV on a centre and 1 point on a share nine times in ten, but another choice of orbitals often changes a share by 10 to 60% of itself, and typically moves a centre by 0.1 eV, or by 0.3 for an early metal's d and 0.7 for a metal's p."}, "notes": ["Our DFT code projects the states on free atoms' orbitals, made orthogonal by Löwdin's method, and our own script averages over energy, so counts and shares are approximate.", "A shell's centre is the mean energy of the middle 80% of its filled states, over all its element's atoms, and its marks are the means around their 10% and 90% points. Its count includes its share of the bonds, so a formally empty shell has one too.", "In our tests against measurement (in arXiv:1505.05245 and arXiv:2007.11150), r²SCAN put the d states of Zn and Cd 1.6 to 3.2 eV too high.", "Energies are from the Fermi level, and states are counted down to −17 eV. A shell may have gaps between its marks, so its centre is a mean and needn't be a level. Weight in a distant band can pull a mark far out, and the centre too.", "Densities of states are of both spins, and are converged to about 5%, except beside narrow peaks and in dips. Those at the Fermi level are averaged over about 0.1 eV, so beside a steep edge they take in its tail.", "The rest of the states lies in shells that aren't named, such as most elements' outer s, or in no orbital, as between the atoms. Most metals' empty p shells aren't projected on, so their neighbours' counts and shares take in part of that weight.", "The d shell of Sc is wide enough to take in part of the neighbours' states, so its weight in the filled states and at the Fermi level can be too high."], "values": {"filled_shells": {"Sc 3d": {"electrons_per_atom": 2.0, "centre_eV": -1.7, "lower_mark_eV": -4.7, "upper_mark_eV": -0.3}, "Zn 3d": {"electrons_per_atom": 9.9, "centre_eV": -7.32, "lower_mark_eV": -7.4, "upper_mark_eV": -7.2}, "Al 3p": {"electrons_per_atom": 2.5, "centre_eV": -2.52, "lower_mark_eV": -5.7, "upper_mark_eV": -0.8}}, "states_at_the_fermi_level_per_eV_per_atom": 0.5, "mean_states_per_eV_per_atom_in_ranges_from_the_fermi_level": {"−1.5 to 0 eV": 0.57, "−0.3 to 0 eV": 0.53, "0 to 0.3 eV": 0.47, "0 to 1.5 eV": 0.9}, "shares_at_the_fermi_level_percent": {"Sc 3d": 78, "Al 3p": 10, "Zn 3d": 1, "the rest": 11}, "states_at_the_fermi_level_per_eV_per_atom_of_its_element": {"Sc 3d": 0.78, "Zn 3d": 0.018, "Al 3p": 0.15}}, "structure": {"cell": {"a": 3.315, "c": 10.359}, "sites": [["Sc", "1a", 0, 0, 0], ["Sc", "2g", 0, 0, 0.341], ["Zn", "1d", 0.5, 0.5, 0.5], ["Al", "2h", 0.5, 0.5, 0.1715]], "relaxed_in": "r²SCAN", "starting_structure": "a calculated one from the Alexandria database"}, "ground_state": {"method": "r²SCAN", "program": "our DFT code", "energy_above_hull_meV_per_atom": 0, "magnetic_order": "none"}, "notes_on_the_results": {"notes": ["Within 1.5 eV of the Fermi level the density of states, per eV and atom and averaged over about 0.1 eV, is highest (1.37) at +1.35 eV. Within 1.5 eV of the Fermi level it is lowest (0.45) at +0.20 eV."]}, "run_times": {"this_property": ["Our DFT code, r²SCAN single point with density of states (6 atoms, 484 k-points, 2,800-point k-mesh for the density of states): 24 s on 4 vCPUs (AMD EPYC)."]}}